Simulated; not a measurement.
{"formula": "AgSO4", "space_group": "P-1", "property": "Bader charges", "method": {"name": "r²SCAN, with Bader's analysis of the density", "program": "our DFT code", "known_error": "In our tests on over 100 crystals, our DFT code's and VASP's mean charges of an element differed by 0.01 e in the median, and by about 0.3 e at most, in perchlorates, where our DFT code's match a calculation with all the electrons."}, "notes": ["A Bader charge is not an oxidation state: in a salt it's usually smaller, and in an alloy it also counts how the atoms share the space.", "Our own script averages the atoms' charges, and gives any maximum of the density on a bond between two like atoms of a non-metal or metalloid to those atoms.", "The remaining notes are on the crystal's structure and ground state.", "r²SCAN can choose the wrong magnetic order, or give one to a crystal that really has none."], "caution": "The crystal's structure or ground state is in some doubt; see the notes after the results.", "values": {"mean_charges_e": {"Ag": 1.15, "S": 4.05, "O": -1.3}, "mean_basin_volumes_Å3": {"Ag": 18.1, "S": 3.5, "O": 15.1}}, "structure": {"cell": {"a": 4.683, "b": 4.774, "c": 8.202, "alpha": 74.15, "beta": 84.31, "gamma": 68.44}, "sites": [["Ag", "1a", 0, 0, 0], ["Ag", "1f", 0.5, 0, 0.5], ["S", "2i", 0.0832, 0.6058, 0.7408], ["O", "2i", 0.0935, 0.2827, 0.7611], ["O", "2i", 0.2262, 0.6156, 0.8916], ["O", "2i", 0.2376, 0.1692, 0.2704], ["O", "2i", 0.2556, 0.6756, 0.5839]], "relaxed_in": "r²SCAN", "starting_structure": "a calculated one from the Materials Project"}, "ground_state": {"method": "r²SCAN", "program": "our DFT code", "energy_above_hull_meV_per_atom": 0, "magnetic_order": "antiferromagnetic"}, "notes_on_the_results": {"notes": ["The remaining notes are on the crystal's structure and ground state.", "Without a U, the gap in r²SCAN of a compound with moments on an open d shell can be several times too narrow."]}, "run_times": {"this_property": ["Our DFT code, r²SCAN single point with Bader charges (24 atoms, 128 k-points, spin-polarised): 33 s on 16 vCPUs (AMD EPYC)."]}}